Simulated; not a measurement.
{"formula": "C12H8CoN4O2", "space_group": "P2_1/c", "property": "magnetic ground state among collinear orders", "method": {"name": "r²SCAN+rVV10", "program": "dft", "known_error": "On insulators without a U in our tests, it told rightly whether a magnet has a net moment or is an antiferromagnet in 124 of 135, missed measured ordered moments by 0.4 μB on average, and gave an order to 9 of 22 that really have none. Its competing phases and elements may have used one too. Put on one zero, their energies agreed within 0.13 meV per atom in nine of ten, but about one magnetic run in fifty ended in another state."}, "notes": ["The moments are spins alone, and a site's is that within a sphere whose radius is about 0.4 of its atom's shortest bond.", "A label such as N1 counts that element's sites, in the structure's order.", "Without a U, the gap in r²SCAN+rVV10 of a compound with moments on an open d shell can be several times too narrow."], "caution": "Some of these results are doubtful; see the notes after them.", "values": {"magnetic_order": "antiferromagnetic", "kind_of_order_is_decided_in_this_method": true, "net_moment_μB_per_formula_unit": 0.0, "site_moments_μB": {"Co": [2.53, -2.53], "O": [0.04, -0.04], "N1": [0.03, -0.03]}, "list_of_orders": [{"order": "the ground state's order (spins opposed in all of the Co–Co pairs at 4.90 Å and all at 7.51 Å)", "energy_meV_per_magnetic_atom": -5.0}, {"order": "spins opposed in all of the Co–Co pairs at 4.90 Å and half at 7.51 Å", "energy_meV_per_magnetic_atom": -5.0}, {"order": "spins opposed in all of the Co–Co pairs at 4.90 Å and none at 7.51 Å", "energy_meV_per_magnetic_atom": -4.9}, {"order": "spins opposed in none of the Co–Co pairs at 4.90 Å and all at 7.51 Å", "energy_meV_per_magnetic_atom": -0.4}, {"order": "parallel spins", "energy_meV_per_magnetic_atom": 0}]}, "structure": {"cell": {"a": 4.901, "b": 10.47, "c": 10.762, "beta": 91.13}, "sites": [["Co", "2a", 0, 0, 0], ["C", "4e", 0.0942, 0.2407, 0.1554], ["C", "4e", 0.2255, 0.1748, 0.7353], ["C", "4e", 0.2568, 0.0684, 0.2652], ["C", "4e", 0.386, 0.2222, 0.8329], ["C", "4e", 0.4027, 0.1459, 0.347], ["C", "4e", 0.4551, 0.6347, 0.5855], ["O", "4e", 0.1998, 0.6561, 0.5714], ["N", "4e", 0.1078, 0.1135, 0.1691], ["N", "4e", 0.4132, 0.038, 0.9636], ["H", "4e", 0.0248, 0.7263, 0.9243], ["H", "4e", 0.2064, 0.0727, 0.7219], ["H", "4e", 0.261, 0.5346, 0.7755], ["H", "4e", 0.4725, 0.6045, 0.0791]], "relaxed_in": "r²SCAN+rVV10", "starting_structure": "a measured one from the Crystallography Open Database"}, "ground_state": {"method": "r²SCAN+rVV10", "program": "dft", "energy_above_hull_meV_per_atom": 242}, "notes_on_the_results": {"notes": ["By their coarse meshes of k-points, the list's energies can be several meV off.", "Its volume ends 5% smaller than in the measured structure from which it began.", "Spins are opposed in all of the Co–Co pairs at 4.90 Å. The spins form alternating (1 0 −2) layers, 3.7 Å apart.", "This is the lowest state found from seven collinear starts. The list's distances and energies, per Co, are from rougher runs with fewer k-points, on the structure relaxed from parallel spins. With the full k-points, and relaxed only where that promised a gain, this state lies 5.0 meV per Co below parallel spins. Relaxing this order promised next to no gain, so its structure is the one to which the parallel start relaxed. The list leaves out further states, from −0.2 up."]}}